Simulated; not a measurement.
{"formula": "HfZrFeSi2", "space_group": "C2/m", "property": "magnetic ground state among collinear orders", "method": {"name": "r²SCAN", "program": "dft", "known_error": "On metals of V to Ni other than oxides and halides in our tests, it told rightly whether a magnet has a net moment or is an antiferromagnet in 82 of 96, made strong magnets' net moments 14% too large on average, and gave moments to 13 of 22 that have no magnetic order. Its competing phases and elements may have used any of our builds. Put on one zero, their energies agreed within 0.13 meV per atom in nine of ten, but about one magnetic run in fifty ended in another state."}, "notes": ["The moments are spins alone, and a site's is that within a sphere whose radius is about 0.4 of its atom's shortest bond.", "The values with spin–orbit coupling rest on a further run, with no atom moved and the spins started along c. All the others leave it out.", "r²SCAN puts the magnetic metals Cr, Fe and Co too low in energy beside many of their compounds, so one that has been made can seem unstable, most of all where that element is among its competing phases.", "Plain r²SCAN's moments in the antiferromagnetic metals that we tested were about right where the measured ones are large, but 1 to 2 μB too high where those are about 2 μB or less. Plain r²SCAN also gives moments, small or large, to many metals that have no magnetic order."], "caution": "Some of these results are doubtful; see the notes after them.", "structure": {"cell": {"a": 9.849, "b": 3.888, "c": 9.477, "beta": 118.39}, "sites": [["Hf", "4i", 0.0028, 0, 0.3276], ["Zr", "4i", 0.1886, 0, 0.1009], ["Fe", "4i", 0.2784, 0, 0.6289], ["Si", "4i", 0.3558, 0, 0.4298], ["Si", "4i", 0.4873, 0, 0.1227]], "relaxed_in": "r²SCAN", "starting_structure": "a calculated one from the Open Quantum Materials Database"}, "values": {"magnetic_order": "antiferromagnetic", "kind_of_order_is_decided_in_this_method": true, "net_moment_μB_per_formula_unit": 0.0, "site_moments_μB": {"Hf": [0.04, -0.04], "Zr": [0.04, -0.04], "Fe": [1.65, -1.65]}, "with_spin_orbit": {"sizes_of_spin_moments_μB": {"Fe": 1.64}}, "without_it_on_the_same_k_points": {"sizes_of_spin_moments_μB": {"Fe": 1.65}}, "list_of_orders": [{"order": "the ground state's order (spins opposed in half of the Fe–Fe pairs at 2.87 Å, all at 4.74 Å and none at 6.32 Å)", "energy_meV_per_magnetic_atom": -37}, {"order": "spins opposed in all of the Fe–Fe pairs at 2.87 Å, all at 4.74 Å and none at 6.32 Å (1.1 μB on Fe)", "energy_meV_per_magnetic_atom": -26}, {"order": "spins opposed in half of the Fe–Fe pairs at 2.87 Å, none at 4.74 Å and none at 6.32 Å (1.2 μB on Fe)", "energy_meV_per_magnetic_atom": -25}, {"order": "spins opposed in all of the Fe–Fe pairs at 2.87 Å, none at 4.74 Å and none at 6.32 Å (1.1 μB on Fe)", "energy_meV_per_magnetic_atom": -23}, {"order": "no moments", "energy_meV_per_magnetic_atom": 0}]}, "ground_state": {"method": "r²SCAN", "program": "dft", "energy_above_hull_meV_per_atom": 21}, "notes_on_the_results": {"notes": ["By their coarse meshes of k-points, the list's energies can be several meV off.", "Spins are opposed in half of the Fe–Fe pairs at 2.96 Å and in all at 3.89 Å. The spins form (110) layers 1.6 to 2.0 Å apart, two up and two down.", "This is the lowest state found from 18 collinear starts. The list's distances and energies, per Fe, are from rougher runs with fewer k-points, on the structure relaxed from parallel spins. With the two compared states relaxed and with the full k-points, this state lies 74 meV per Fe below parallel spins. The list leaves out further states, from −23 up."]}}